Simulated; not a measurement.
{"material": "amorphous SiO₂/largely crystalline HfO₂ with an oxide layer of 75% Ag and 25% Mo", "family": "dipole layers between amorphous silica and largely crystalline hafnia", "design": {"dopant": "Mo", "codopant": "Ag", "share": 75}, "added_cations_1e14_per_cm2": {"Ag": 5.44, "Mo": 1.81}, "method": "Learned potentials made this structure. NEP89 quenched the two films, and PET-MAD relaxed them, and then, with every mass set to 25 u, melted the middle of the stack at 5000 K, held it at 3200 K for 4.5 ps, cooled it to 1400 K in 9 ps and then to 100 K, and relaxed it. r²SCAN at 500 eV (PAW, Γ point, dipole correction) then relaxed it for up to 12 steps, towards 0.12 eV/Å. Atoms tagged 0 stayed where the potentials put them, and those tagged 2 moved as one body. The undoped stacks' and crystalline oxides' values were calculated beforehand in the DFT code, with the same PAW files. A threshold shift is the vacuum step of a blank, which is the same stack with a layer of HfO₂, less this stack's.", "check_against_measurements": "This method missed its check: for six elements, differences between mean shifts were 0.32 V off, where 0.25 was allowed and predicting no change gives 0.44. That supports a large change's direction, and not its size. The other quantities are unchecked. No measured shift was compared for Ag. No measured shift was compared for Mo.", "limits": "There is no silicon channel, gate metal or fixed charge, and the layer was put at the interface by hand. The potentials have no explicit long-range electrostatics. PET-MAD's energies favour large dipoles more than r²SCAN's do, so it probably exaggerates differences between layers. The slab's free faces can set its gap. The melt's height is fixed by an assumed volume for each oxide, which the added thickness mostly repeats.", "note": "This is one small glass. Its step scatters from glass to glass by 0.6 to 1.2 V, depending on the layer, so only the mean of many is a prediction. A state's shares are as the DFT code divides it among the atoms, and another division would give other shares.", "zero_of_the_shifts": "The blank only adds HfO₂ to HfO₂, which should shift nothing, yet its vacuum step lies 0.26 ± 0.05 V from that of the stack with no layer, for an unknown cause. So the zero of these shifts is unsure by about that much, and those from the blank were mostly more negative than the measured ones.", "threshold_shift_of_all_cells_V": {"mean": -0.892, "standard_error": 0.084, "cells": 124, "mean_from_the_stack_with_no_layer": -0.617}, "r2SCAN": {"vacuum_step_hafnia_less_silica_eV": -0.123, "slab_gap_eV": 1.606, "highest_filled_state_shares": {"O": 0.35, "Si": 0.02, "Hf": 0.0, "Ag": 0.62, "Mo": 0.0}, "lowest_empty_state_shares": {"O": 0.33, "Si": 0.01, "Hf": 0.03, "Ag": 0.29, "Mo": 0.35}, "threshold_shift_V": -1.699, "largest_force_left_eV_per_angstrom": 0.079, "dopants": {"Ag": {"effective_coordination_number": 3.32, "oxygen_bond_angstrom": 2.36, "share_of_its_oxygens_on_Si": 0.57, "share_of_its_oxygens_on_Hf": 0.38}, "Mo": {"effective_coordination_number": 4.68, "oxygen_bond_angstrom": 1.841, "share_of_its_oxygens_on_Si": 0.0, "share_of_its_oxygens_on_Hf": 0.9}}, "Si_O_Si_bridges": 46, "oxygens_on_one_Si": 4, "O_O_bonds": 0}, "structure_from_the_learned_potentials": {"cell_angstrom": [10.5, 10.5, 29.0], "elements": "O O Si O O O O O O Si Si Si Si O O Si O Si O O O Si Si O O Si O O Si O O O O Si O Si Si O O Si O O O O O O O O Si O O O Si O O O O Si Si Si Si O Si Si O O O O O Si O O Hf O O Hf O Hf Hf O O O Hf Hf O O Hf O Hf O Hf O O O Hf O Hf O O O O O Hf O O O O O O O O O O O O O O O O Hf O O Hf Hf O O O Hf O O Hf Hf O O O Hf O O Hf Hf O Hf Hf Hf O O O O Ag Ag Ag Ag O O O Ag Mo Ag O Mo O", "tags": "11001001010010001110111011101010100111100110100101100101011000010011101021212121212121112222221211111221222211121111211111121122221122221221212211111111111111111", "positions_angstrom": [[10.226, 1.949, 12.408], [4.437, 8.486, 9.896], [0.344, 5.976, 6.197], [9.718, 9.804, 5.386], [4.217, 2.729, 10.684], [4.152, 6.838, 7.884], [7.251, 0.693, 5.27], [8.379, 5.36, 11.677], [0.529, 8.757, 7.505], [7.165, 9.783, 11.282], [0.458, 9.596, 8.877], [3.5, 6.407, 6.457], [4.864, 5.721, 13.177], [6.832, 5.11, 6.747], [0.654, 3.058, 7.929], [5.507, 4.121, 6.616], [6.898, 10.278, 9.754], [9.563, 8.218, 10.952], [8.043, 5.566, 9.149], [6.113, 8.684, 7.89], [9.269, 1.837, 9.982], [4.822, 4.044, 9.721], [9.213, 5.389, 10.285], [4.323, 5.068, 6.0], [0.313, 8.521, 12.013], [1.722, 9.242, 11.515], [3.825, 4.646, 12.576], [5.189, 3.599, 8.124], [0.214, 2.139, 9.241], [5.562, 2.706, 5.744], [6.323, 4.94, 13.218], [8.28, 10.356, 7.474], [8.093, 0.422, 11.932], [6.818, 10.139, 8.157], [4.544, 0.043, 5.354], [1.256, 1.754, 11.941], [3.874, 3.046, 12.315], [5.694, 9.466, 11.905], [9.65, 9.309, 9.761], [5.759, 1.071, 5.907], [3.595, 9.379, 7.504], [5.067, 6.943, 12.117], [6.177, 4.324, 10.595], [9.48, 6.137, 7.127], [2.357, 2.605, 12.709], [8.721, 3.647, 7.478], [3.735, 7.748, 5.495], [1.712, 9.223, 9.884], [0.486, 8.895, 5.87], [10.278, 4.235, 10.06], [10.001, 6.808, 10.357], [1.92, 6.02, 6.675], [4.563, 8.34, 8.308], [7.777, 2.912, 12.101], [1.916, 9.595, 5.426], [3.789, 5.206, 9.787], [0.292, 7.362, 5.301], [4.588, 8.335, 11.5], [7.121, 4.378, 11.903], [8.717, 0.44, 6.002], [3.476, 9.358, 5.876], [0.119, 4.393, 5.719], [10.071, 3.192, 6.713], [8.829, 1.819, 11.57], [9.642, 1.796, 6.0], [0.574, 0.648, 8.501], [3.07, 8.561, 12.075], [1.412, 2.126, 10.354], [4.915, 2.364, 13.33], [8.234, 5.179, 7.614], [8.051, 8.403, 11.484], [5.866, 0.78, 7.503], [6.735, 5.9, 22.203], [6.582, 0.033, 14.354], [4.987, 7.014, 21.912], [4.799, 10.092, 19.338], [6.734, 4.527, 23.675], [5.247, 1.486, 15.09], [1.488, 3.237, 23.303], [9.139, 1.391, 17.759], [3.237, 4.528, 23.674], [10.392, 7.982, 16.602], [8.487, 8.487, 23.299], [4.955, 6.651, 19.488], [1.489, 9.742, 21.716], [4.692, 5.315, 17.941], [0.476, 1.861, 18.767], [2.369, 3.206, 18.746], [3.235, 5.9, 22.201], [3.236, 9.777, 23.675], [10.236, 0.654, 22.199], [10.236, 4.53, 23.676], [3.237, 2.087, 23.73], [6.737, 7.337, 23.728], [1.751, 9.117, 19.742], [1.488, 4.491, 21.719], [8.48, 4.795, 19.636], [10.254, 5.873, 20.125], [1.686, 0.215, 12.107], [6.751, 5.88, 20.108], [6.963, 0.388, 19.791], [8.485, 4.492, 21.72], [8.487, 3.236, 23.303], [8.32, 9.469, 17.548], [10.237, 2.089, 23.727], [3.236, 7.336, 23.726], [4.987, 1.765, 21.913], [10.237, 7.34, 23.727], [5.076, 1.739, 18.815], [1.575, 7.196, 18.931], [7.356, 3.452, 18.874], [8.485, 9.741, 21.715], [3.901, 9.899, 17.621], [10.385, 0.537, 20.117], [6.264, 8.385, 19.289], [9.989, 8.382, 19.358], [8.486, 7.016, 21.912], [3.063, 0.283, 20.106], [4.398, 6.24, 14.64], [7.132, 1.716, 18.087], [1.231, 10.044, 18.071], [6.287, 0.302, 16.765], [4.268, 3.224, 17.872], [6.736, 0.651, 22.202], [3.609, 2.218, 16.279], [6.085, 2.85, 16.538], [10.236, 9.78, 23.669], [1.488, 8.487, 23.299], [4.986, 9.738, 21.718], [1.488, 1.768, 21.912], [8.073, 9.198, 19.544], [1.507, 4.932, 19.51], [4.987, 4.489, 21.717], [6.737, 2.087, 23.729], [6.737, 9.778, 23.674], [4.987, 8.484, 23.301], [3.292, 5.659, 20.144], [8.486, 1.768, 21.911], [3.236, 0.651, 22.203], [10.195, 10.306, 16.685], [1.486, 7.017, 21.91], [2.621, 0.362, 16.457], [10.236, 5.902, 22.203], [4.987, 3.236, 23.301], [8.99, 9.816, 15.076], [6.736, 7.97, 15.604], [0.917, 1.567, 16.796], [3.698, 8.298, 19.703], [0.455, 8.245, 14.255], [6.147, 5.219, 16.02], [2.838, 5.97, 16.364], [3.437, 1.044, 9.195], [10.235, 3.566, 19.356], [0.847, 5.467, 17.517], [3.914, 0.028, 14.93], [1.777, 4.944, 9.927], [10.362, 6.991, 18.047], [4.11, 8.396, 14.88], [1.219, 9.927, 15.4], [7.303, 9.589, 15.708], [8.725, 6.18, 18.084]]}, "structure_after_r2SCAN": {"cell_angstrom": [10.5, 10.5, 29.0], "elements": "O O Si O O O O O O Si Si Si Si O O Si O Si O O O Si Si O O Si O O Si O O O O Si O Si Si O O Si O O O O O O O O Si O O O Si O O O O Si Si Si Si O Si Si O O O O O Si O O Hf O O Hf O Hf Hf O O O Hf Hf O O Hf O Hf O Hf O O O Hf O Hf O O O O O Hf O O O O O O O O O O O O O O O O Hf O O Hf Hf O O O Hf O O Hf Hf O O O Hf O O Hf Hf O Hf Hf Hf O O O O Ag Ag Ag Ag O O O Ag Mo Ag O Mo O", "tags": "11001001010010001110111011101010100111100110100101100101011000010011101021212121212121112222221211111221222211121111211111121122221122221221212211111111111111111", "positions_angstrom": [[10.307, 1.841, 12.397], [4.424, 8.473, 9.893], [0.344, 5.976, 6.197], [9.718, 9.804, 5.386], [4.205, 2.729, 10.613], [4.152, 6.838, 7.884], [7.251, 0.693, 5.27], [8.406, 5.384, 11.645], [0.529, 8.757, 7.505], [7.146, 9.798, 11.279], [0.458, 9.596, 8.877], [3.5, 6.407, 6.457], [4.951, 5.676, 13.153], [6.832, 5.11, 6.747], [0.654, 3.058, 7.929], [5.507, 4.121, 6.616], [6.875, 10.287, 9.747], [9.576, 8.296, 10.995], [8.054, 5.605, 9.138], [6.113, 8.684, 7.89], [9.308, 1.9, 9.978], [4.867, 4.032, 9.716], [9.25, 5.464, 10.266], [4.323, 5.068, 6.0], [0.306, 8.635, 12.041], [1.726, 9.231, 11.504], [3.899, 4.614, 12.553], [5.189, 3.599, 8.124], [0.253, 2.13, 9.229], [5.562, 2.706, 5.744], [6.403, 4.914, 13.191], [8.28, 10.356, 7.474], [8.093, 0.453, 11.869], [6.818, 10.139, 8.157], [4.544, 0.043, 5.354], [1.339, 1.737, 11.912], [3.929, 3.025, 12.248], [5.662, 9.468, 11.868], [9.643, 9.354, 9.762], [5.759, 1.071, 5.907], [3.595, 9.379, 7.504], [5.107, 6.93, 12.122], [6.251, 4.214, 10.58], [9.48, 6.137, 7.127], [2.418, 2.608, 12.692], [8.721, 3.647, 7.478], [3.735, 7.748, 5.495], [1.715, 9.204, 9.864], [0.486, 8.895, 5.87], [10.329, 4.334, 10.022], [10.004, 6.891, 10.375], [1.92, 6.02, 6.675], [4.563, 8.34, 8.308], [7.919, 2.936, 12.16], [1.916, 9.595, 5.426], [3.892, 5.243, 9.83], [0.292, 7.362, 5.301], [4.583, 8.304, 11.497], [7.198, 4.352, 11.882], [8.717, 0.44, 6.002], [3.476, 9.358, 5.876], [0.119, 4.393, 5.719], [10.071, 3.192, 6.713], [8.898, 1.812, 11.566], [9.642, 1.796, 6.0], [0.574, 0.648, 8.501], [3.041, 8.455, 12.05], [1.444, 2.161, 10.335], [5.05, 2.296, 13.127], [8.234, 5.179, 7.614], [8.045, 8.438, 11.492], [5.866, 0.78, 7.503], [7.013, 5.679, 21.805], [6.798, -0.148, 14.068], [5.264, 6.792, 21.514], [5.073, 9.878, 18.931], [7.011, 4.306, 23.277], [5.5, 1.322, 14.799], [1.765, 3.015, 22.905], [9.396, 1.152, 17.388], [3.514, 4.306, 23.276], [10.646, 7.801, 16.251], [8.764, 8.265, 22.9], [5.228, 6.449, 19.128], [1.766, 9.52, 21.318], [5.006, 5.109, 17.593], [0.729, 1.638, 18.341], [2.629, 2.993, 18.355], [3.512, 5.679, 21.802], [3.513, 9.556, 23.277], [10.514, 0.432, 21.801], [10.514, 4.308, 23.277], [3.514, 1.865, 23.331], [7.014, 7.115, 23.33], [2.016, 8.923, 19.336], [1.765, 4.27, 21.321], [8.757, 4.581, 19.242], [10.528, 5.666, 19.72], [1.89, 0.233, 11.999], [7.044, 5.682, 19.718], [7.25, 0.178, 19.416], [8.762, 4.27, 21.322], [8.764, 3.015, 22.904], [8.586, 9.236, 17.161], [10.514, 1.867, 23.329], [3.513, 7.115, 23.327], [5.264, 1.544, 21.514], [10.514, 7.118, 23.328], [5.345, 1.522, 18.468], [1.842, 7.011, 18.504], [7.607, 3.248, 18.512], [8.762, 9.52, 21.317], [4.155, 9.672, 17.209], [10.674, 0.31, 19.714], [6.544, 8.184, 18.907], [10.252, 8.172, 18.991], [8.763, 6.794, 21.513], [3.334, 0.072, 19.697], [4.511, 6.114, 14.638], [7.402, 1.51, 17.733], [1.496, 9.874, 17.664], [6.54, 0.067, 16.468], [4.571, 3.032, 17.532], [7.013, 0.429, 21.804], [3.864, 2.022, 15.972], [6.34, 2.654, 16.222], [10.513, 9.558, 23.27], [1.765, 8.265, 22.901], [5.263, 9.517, 21.32], [1.765, 1.547, 21.514], [8.349, 8.989, 19.175], [1.774, 4.695, 19.13], [5.265, 4.268, 21.319], [7.014, 1.865, 23.33], [7.014, 9.556, 23.276], [5.264, 8.263, 22.903], [3.55, 5.45, 19.744], [8.763, 1.546, 21.513], [3.513, 0.429, 21.805], [10.455, 10.072, 16.242], [1.763, 6.795, 21.512], [2.855, 0.184, 16.061], [10.513, 5.68, 21.805], [5.265, 3.014, 22.903], [9.199, 9.642, 14.69], [6.967, 7.748, 15.274], [1.14, 1.358, 16.346], [3.968, 8.098, 19.299], [1.859, 7.679, 14.326], [6.707, 5.354, 16.006], [2.924, 5.717, 16.071], [3.454, 0.927, 9.285], [10.495, 3.335, 18.98], [1.072, 5.227, 17.154], [4.163, -0.123, 14.564], [1.854, 4.992, 9.91], [10.614, 6.792, 17.683], [4.516, 8.272, 15.032], [1.472, 9.72, 14.957], [7.559, 9.379, 15.379], [8.977, 5.947, 17.662]]}, "run_times": ["melt and quench of 2 cells with the learned potential PET-MAD, 64 runs (161 atoms): 1,907 to 6,423 s each on 4 vCPUs (AMD EPYC, Intel Xeon).", "r²SCAN relaxation, 124 runs (161 atoms): 119 to 1,151 s each on 16 vCPUs (AMD EPYC, Intel Xeon).", "HSE06 single point, 4 runs (161 atoms): 482 to 932 s each on 16 vCPUs (AMD EPYC, Intel Xeon)."]}